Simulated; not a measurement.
{"formula": "Ba(BF4)F", "space_group": "Pmn2_1", "property": "piezoelectric response", "method": {"name": "r²SCAN, from the Berry phases and stresses of strained cells, the Born charges and the vibrations at Γ, at 0 K", "program": "our DFT code", "known_error": "In our tests of r²SCAN on three crystals like wurtzite, d₃₃ was 2 to 20% from the measured one, and a soft crystal's coefficients, or those whose electrons' and atoms' parts largely cancel, can be much further off."}, "notes": ["The remaining notes are on the crystal's structure and ground state.", "The gap of a halide in r²SCAN is typically 25 to 35% too narrow, by our tests."], "structure": {"cell": {"a": 4.984, "b": 8.501, "c": 4.483}, "sites": [["Ba", "2a", 0, 0.1609, 0], ["B", "2a", 0, 0.6393, 0.095], ["F", "2a", 0, 0.4857, -0.0013], ["F", "2a", 0, 0.6511, 0.4054], ["F", "2a", 0, 0.9826, 0.4974], ["F", "4b", 0.2286, 0.7204, 0.9887]], "relaxed_in": "r²SCAN", "starting_structure": "a calculated one, made by putting other elements into a structure from the Materials Project or the Crystallography Open Database and relaxing it with the learned potential PET-OMat"}, "values": {"largest_longitudinal_e_C_per_m2": null, "largest_longitudinal_d_pC_per_N": null, "largest_shear_d_pC_per_N": null, "size_of_hydrostatic_d_pC_per_N": null, "largest_longitudinal_g_mV_m_per_N": null, "largest_thickness_coupling_k2_percent": null, "largest_shear_thickness_coupling_k2_percent": null, "largest_clamped_film_e31f_C_per_m2": null, "largest_harvesting_figure_GPa": null, "e_C_per_m2": null, "d_pC_per_N": null}, "ground_state": {"method": "r²SCAN", "program": "our DFT code", "energy_above_hull_meV_per_atom": 0, "magnetic_order": "none"}, "notes_on_the_results": {"notes": ["No reliable coefficients were found. The lowest vibration at Γ has a frequency of 13i cm⁻¹, which is within its error of zero, so the calculation can't tell whether the crystal would distort. That vibration's kinetic energy is 91% F.", "The remaining notes are on the crystal's structure and ground state.", "An estimate puts this formula's other structure higher. It rests on a stored DFT result in VASP's r²SCAN, shifted by a fit to the scale of our DFT code's r²SCAN. Only the shift depends on a structure that a learned potential relaxed."]}, "run_times": {"this_property": ["Our DFT code, r²SCAN DFPT Γ-point phonons, permittivity and Born charges with their ground state (14 atoms, 48 k-points, further k-points of its own for the field's response): 29 s on 16 vCPUs (AMD EPYC)."]}}